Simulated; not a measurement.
{"formula": "Ca4MgF10", "space_group": "I4/m", "property": "Seebeck coefficient against doping and temperature", "of": {"carriers": "electrons"}, "method": {"name": "Boltzmann equation at a constant relaxation time, on r²SCAN's bands with spin–orbit coupling", "program": "The DFT code and BoltzTraP2 26.3.1", "known_error": "In our only tests with gaps over 1 eV in r²SCAN, on three oxides and TiCoSb, whose gaps reach 2.2 eV, it fell short of all 14 measured coefficients, typically by a third."}, "notes": ["BoltzTraP2 interpolated the bands from 169 k-points that symmetry leaves distinct, and misses further points near the edges by about 3 meV.", "Each mass is that of one parabolic band with as many electrons and the same conductivity or Seebeck coefficient.", "The values without an axis are for grains of all orientations side by side.", "While one sign of carrier conducts, the coefficient depends on how the relaxation time changes with energy, and not on its length. The second set of values has scattering in proportion to the density of states, which in doped crystals missed measurements by more, nearly always falling short, and sometimes had the wrong sign.", "The highest power factor is sought among the dopings of 10¹⁷ to 10²¹ per cm³ that give the coefficient the carriers' own sign, and leave the Fermi level within 0.5 eV of the gap.", "Doping only moves the Fermi level in the static crystal's bands, which is crude at 10²¹ per cm³. Phonon drag and polarons are left out, and whether the crystal can be so doped or so heated isn't calculated.", "The remaining notes are on the crystal's structure and ground state.", "The gap of a halide in r²SCAN is typically 25 to 35% too narrow, by our tests."], "caution": "Some of these results are doubtful; see the notes after them.", "values": {"net_doping_per_cm3": [1e+18, 1e+19, 1e+20, 1e+21], "seebeck_coefficient_microvolt_per_K": {"300 K": [-421, -229, -77, null], "600 K": [-511, -314, -136, null], "900 K": [-563, -366, -179, null]}, "seebeck_coefficient_with_scattering_by_density_of_states_microvolt_per_K": {"300 K": [-371, -185, -52, null], "600 K": [-462, -268, -99, null], "900 K": [-514, -318, -136, null]}, "seebeck_coefficient_by_axis_microvolt_per_K": {"a": {"300 K": [-420, -228, -77, null], "600 K": [-510, -314, -136, null], "900 K": [-563, -366, -178, null]}, "c": {"300 K": [-421, -229, -77, null], "600 K": [-511, -315, -137, null], "900 K": [-565, -368, -181, null]}}, "conductivity_over_relaxation_time_1e18_per_ohm_m_s": {"300 K": [0.049, 0.49, 4.7, null], "600 K": [0.048, 0.48, 4.7, null], "900 K": [0.047, 0.46, 4.6, null]}, "conductivity_over_relaxation_time_by_axis_1e18_per_ohm_m_s": {"a": {"300 K": [0.049, 0.48, 4.7, null], "600 K": [0.047, 0.47, 4.6, null], "900 K": [0.046, 0.46, 4.5, null]}, "c": {"300 K": [0.05, 0.49, 4.8, null], "600 K": [0.049, 0.48, 4.8, null], "900 K": [0.048, 0.47, 4.7, null]}}, "fermi_level_above_the_conduction_band_bottom_eV": {"300 K": [-0.06, 0.01, 0.13, null], "600 K": [-0.18, -0.05, 0.12, null], "900 K": [-0.31, -0.13, 0.09, null]}, "conductivity_mass_in_electron_masses": {"300 K": [0.58, 0.58, 0.59, null], "600 K": [0.59, 0.59, 0.6, null], "900 K": [0.6, 0.61, 0.62, null]}, "seebeck_mass_in_electron_masses": {"300 K": [0.57, 0.57, 0.57, null], "600 K": [0.57, 0.57, 0.57, null], "900 K": [0.57, 0.57, 0.58, null]}, "highest_power_factor_over_relaxation_time_1e10_W_per_m_K2_s": {"300 K": 3.1, "600 K": 8.7, "900 K": 15}, "doping_at_that_power_factor_per_cm3": {"300 K": 4e+19, "600 K": 1e+20, "900 K": 2e+20}, "seebeck_coefficient_at_that_power_factor_microvolt_per_K": {"300 K": -130, "600 K": -136, "900 K": -139}, "gap_of_these_bands_eV": 7.74}, "structure": {"cell": {"a": 8.444, "c": 5.347}, "sites": [["Ca", "8h", 0.2028, 0.3992, 0], ["Mg", "2a", 0, 0, 0], ["F", "4d", 0, 0.5, 0.25], ["F", "16i", 0.0969, 0.1913, 0.2391]], "relaxed_in": "r²SCAN", "starting_structure": "a calculated one from the Alexandria database"}, "ground_state": {"method": "r²SCAN", "program": "dft", "energy_above_hull_meV_per_atom": 55, "magnetic_order": "none"}, "notes_on_the_results": {"notes": ["The bands have a gap of 7.74 eV, against a gap of 7.74 eV without spin–orbit coupling.", "Within 0.3 eV of their bottom, the conduction bands have minima at Γ (one valley).", "A null Seebeck coefficient at one doping is where the Fermi level would lie over 0.5 eV beyond the gap, which wasn't calculated."]}, "run_times": {"this_property": ["r²SCAN+SOC single point with band energies, 3 runs (15 atoms, 45 k-points): from 14 s (bands at 3 k-points) to 45 s (bands at 164 k-points) on 16 vCPUs (Intel Xeon), summing to 85 s.", "BoltzTraP2, band interpolation and Boltzmann transport (15 atoms, 17 bands, 169 irreducible k-points): 8 s on 4 vCPUs (AMD EPYC).", "BoltzTraP2, band interpolation and search for valleys (15 atoms, 17 bands, 169 irreducible k-points): 3 s on 4 vCPUs (AMD EPYC).", "Together these used 23 vCPU-minutes."]}}